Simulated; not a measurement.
{"material": "amorphous Zr₀.₇Sr₀.₃O₁.₂₄N₀.₃₁ on GaN", "family": "amorphous insulators on GaN and silicon carbide", "design": {"channel": "GaN", "host": "Zr", "guest": "Sr", "share": 0.3, "nitrogen": 0.2}, "what": "one cell of amorphous Zr₀.₇Sr₀.₃O₁.₂₄N₀.₃₁", "formula": "Sr12Zr28N12O50", "method": "Quenched from the melt with the learned potential PET-MAD, which also gave the vibrations, and relaxed with its cell in r²SCAN (our DFT code). The gap with vibrations is from one snapshot, so its difference from the gap at rest is noisy. A gap is at Γ. It passes over one filled level for every 20 anions, and up to as many empty ones that are spread over fewer than ten atoms. The optical permittivity is from r²SCAN in VASP.", "check_against_measurements": {"summary": "Barriers for holes were compared with 18 photoemission values from three groups, mostly of simple oxides on GaN. A change of insulator within one group's values was 0.63 eV off, against 1.03 eV for predicting no change, but among the metal oxides alone it was hardly better than predicting no change. Barriers for electrons failed the same check (1.6 eV off, no better than no change), and oxynitrides, the interface's own dipole and the other properties are unchecked.", "properties": {"barrier for holes": {"bar": "missed, with an error in a change of 0.63 eV, where 0.5 was allowed and predicting no change gives 1.03", "least_change_taken_as_resolved": "0.65 eV"}}, "failed": {"barrier for electrons": "an error in a change of 1.63 eV, against a bar of 0.50 and 1.60 for predicting no change"}}, "caveats": ["The hybrid's gaps of these glasses can miss those of real films by about 2 eV either way. Silica's is 9.9 eV against a measured 8.9 (Afanas'ev and Stesmans, 2000), and MgO's barriers on GaN are 2.3 eV for holes and 0.1 for electrons, against a measured 1.2 and 2.8 (Supardan and colleagues, 2019)."], "caution": "Some of these results are doubtful; see the notes after them.", "quench_ps": 13.8, "partly_crystallised": false, "density_g_cm3": 5.001, "optical_permittivity_zz": 4.421, "gap_ev": {"r2scan": 3.191, "hse06": 4.03, "dielectric_dependent_pbe0": 4.587, "dielectric_dependent_pbe0_with_vibrations": 4.187}, "cations": {"Sr": {"anions_around": 6.25, "median_bond_angstrom": 2.57}, "Zr": {"anions_around": 5.964, "median_bond_angstrom": 2.128}}, "largest_force_left_ev_angstrom": 0.032, "structure_from_learned_potential": {"lattice_angstrom": [[11.595, 0.0, 0.0], [0.0, 11.595, 0.0], [0.0, 0.0, 11.595]], "sites_fractional": [["O", 0.5644, 0.773, 0.6059], ["O", 0.1955, 0.4917, 0.2643], ["Zr", 0.8479, 0.3684, 0.1698], ["O", 0.9988, 0.9887, 0.1881], ["Zr", 0.2319, 0.5375, 0.6153], ["Zr", 0.1546, 0.3724, 0.4108], ["N", 0.8902, 0.6028, 0.6259], ["Zr", 0.9795, 0.4547, 0.6618], ["O", 0.9598, 0.9285, 0.9725], ["N", 0.132, 0.3438, 0.6144], ["Sr", 0.537, 0.3073, 0.1592], ["O", 0.5672, 0.0682, 0.7805], ["Zr", 0.7187, 0.6643, 0.6192], ["O", 0.4817, 0.8651, 0.0064], ["N", 0.2781, 0.2419, 0.4293], ["Sr", 0.0028, 0.5817, 0.9404], ["Sr", 0.8785, 0.8049, 0.1397], ["Zr", 0.3882, 0.786, 0.596], ["N", 0.7367, 0.9664, 0.9278], ["Zr", 0.617, 0.9152, 0.1132], ["O", 0.8754, 0.1988, 0.1965], ["Zr", 0.0693, 0.0066, 0.7574], ["Zr", 0.0055, 0.1243, 0.3008], ["Sr", 0.5763, 0.8528, 0.8055], ["O", 0.3106, 0.4669, 0.4679], ["O", 0.8339, 0.7093, 0.9406], ["O", 0.1985, 0.7351, 0.5777], ["O", 0.9907, 0.393, 0.0662], ["N", 0.8862, 0.0425, 0.6992], ["N", 0.127, 0.0451, 0.6], ["Zr", 0.3596, 0.5802, 0.3291], ["N", 0.2776, 0.043, 0.1134], ["O", 0.3069, 0.4408, 0.7468], ["Sr", 0.3789, 0.035, 0.8987], ["N", 0.977, 0.827, 0.4963], ["O", 0.6913, 0.2421, 0.7037], ["O", 0.885, 0.3216, 0.6054], ["O", 0.4935, 0.5975, 0.8909], ["O", 0.7648, 0.9911, 0.1667], ["N", 0.1898, 0.7541, 0.3253], ["Zr", 0.2908, 0.1005, 0.5449], ["Zr", 0.8642, 0.0669, 0.0496], ["Sr", 0.6095, 0.7902, 0.3826], ["Sr", 0.571, 0.6056, 0.0855], ["O", 0.1042, 0.5802, 0.7347], ["O", 0.6484, 0.5288, 0.7004], ["O", 0.8474, 0.4371, 0.3175], ["Zr", 0.8497, 0.9468, 0.5497], ["O", 0.4226, 0.7077, 0.4184], ["Zr", 0.8543, 0.8505, 0.8542], ["Zr", 0.1293, 0.9782, 0.0529], ["O", 0.9233, 0.0762, 0.4518], ["O", 0.3778, 0.8492, 0.7547], ["O", 0.3847, 0.6174, 0.6538], ["O", 0.3233, 0.9278, 0.4996], ["O", 0.6699, 0.7622, 0.1711], ["O", 0.4814, 0.1381, 0.5196], ["O", 0.1267, 0.2613, 0.2335], ["Zr", 0.4416, 0.318, 0.4283], ["Sr", 0.3205, 0.7199, 0.9263], ["O", 0.5079, 0.3652, 0.5818], ["O", 0.1908, 0.5512, 0.0339], ["O", 0.1758, 0.803, 0.0695], ["Sr", 0.7215, 0.3909, 0.4943], ["O", 0.0557, 0.1927, 0.774], ["O", 0.5131, 0.3405, 0.824], ["Zr", 0.9986, 0.1916, 0.5821], ["O", 0.9876, 0.6399, 0.1754], ["Sr", 0.927, 0.6145, 0.3856], ["Zr", 0.991, 0.2713, 0.9226], ["O", 0.1662, 0.0393, 0.3484], ["Zr", 0.2802, 0.1635, 0.2387], ["O", 0.4771, 0.4495, 0.3057], ["O", 0.6974, 0.9721, 0.4689], ["O", 0.1835, 0.9866, 0.8836], ["O", 0.0339, 0.1359, 0.02], ["Zr", 0.5168, 0.2172, 0.6928], ["O", 0.4458, 0.182, 0.2929], ["N", 0.5401, 0.9643, 0.2617], ["Zr", 0.1549, 0.6634, 0.1768], ["O", 0.1694, 0.3242, 0.9305], ["Zr", 0.182, 0.3889, 0.0988], ["O", 0.7043, 0.421, 0.0856], ["O", 0.935, 0.4197, 0.8293], ["O", 0.0209, 0.2628, 0.4225], ["O", 0.7219, 0.6324, 0.4552], ["O", 0.3737, 0.6514, 0.1709], ["Zr", 0.7463, 0.1068, 0.8013], ["Zr", 0.0254, 0.7204, 0.6355], ["Zr", 0.1501, 0.8735, 0.4418], ["Sr", 0.3522, 0.8658, 0.2179], ["O", 0.0185, 0.83, 0.768], ["Sr", 0.7233, 0.3941, 0.8575], ["O", 0.0821, 0.5266, 0.501], ["O", 0.3274, 0.3051, 0.1288], ["N", 0.8204, 0.2055, 0.933], ["O", 0.7805, 0.8225, 0.6869], ["Zr", 0.5862, 0.0859, 0.3815], ["Zr", 0.2197, 0.2902, 0.7594], ["O", 0.6331, 0.2534, 0.3651], ["Zr", 0.4796, 0.4987, 0.7533], ["N", 0.3345, 0.1683, 0.7098]]}, "structure_after_r2scan": {"lattice_angstrom": [[11.855, 0.263, 0.367], [0.263, 11.599, -0.015], [0.367, -0.015, 11.061]], "sites_fractional": [["O", 0.5602, 0.7589, 0.6059], ["O", 0.1783, 0.4939, 0.2712], ["Zr", 0.8159, 0.3623, 0.1783], ["O", 0.9831, 0.9885, 0.2014], ["Zr", 0.2347, 0.5324, 0.631], ["Zr", 0.1688, 0.3635, 0.4176], ["N", 0.8917, 0.6002, 0.6262], ["Zr", 0.9851, 0.456, 0.674], ["O", 0.9581, 0.9355, 0.9706], ["N", 0.1348, 0.3381, 0.6174], ["Sr", 0.4991, 0.3676, 0.073], ["O", 0.5694, 0.0644, 0.7882], ["Zr", 0.7291, 0.6711, 0.6097], ["O", 0.5035, 0.8416, 0.01], ["N", 0.2974, 0.2324, 0.4127], ["Sr", 0.9801, 0.5939, 0.9609], ["Sr", 0.8611, 0.8378, 0.2683], ["Zr", 0.3828, 0.7738, 0.6033], ["N", 0.7339, 0.9729, 0.9456], ["Zr", 0.6206, 0.9207, 0.1076], ["O", 0.8705, 0.2002, 0.2174], ["Zr", 0.0653, 0.9934, 0.7604], ["Zr", 0.0145, 0.1392, 0.2986], ["Sr", 0.5791, 0.8579, 0.7969], ["O", 0.3096, 0.464, 0.4701], ["O", 0.7975, 0.7057, 0.9223], ["O", 0.2043, 0.7255, 0.5904], ["O", 0.9728, 0.3942, 0.0913], ["N", 0.886, 0.0359, 0.713], ["N", 0.1367, 0.0427, 0.5995], ["Zr", 0.346, 0.5841, 0.3242], ["N", 0.2748, 0.0406, 0.1029], ["O", 0.3124, 0.4204, 0.749], ["Sr", 0.3708, 0.023, 0.892], ["N", 0.9838, 0.8337, 0.4947], ["O", 0.6926, 0.2222, 0.6826], ["O", 0.889, 0.3213, 0.6395], ["O", 0.5085, 0.5524, 0.8975], ["O", 0.7338, 0.0295, 0.1941], ["N", 0.2004, 0.7528, 0.3286], ["Zr", 0.3077, 0.0932, 0.5368], ["Zr", 0.8596, 0.0672, 0.0674], ["Sr", 0.5914, 0.7964, 0.387], ["Sr", 0.6308, 0.6354, 0.0467], ["O", 0.0974, 0.5734, 0.7519], ["O", 0.6511, 0.5212, 0.6691], ["O", 0.8161, 0.4444, 0.3254], ["Zr", 0.8513, 0.9495, 0.5513], ["O", 0.4227, 0.6934, 0.4204], ["Zr", 0.8496, 0.8534, 0.8618], ["Zr", 0.1245, 0.9781, 0.0595], ["O", 0.9296, 0.086, 0.4608], ["O", 0.3793, 0.8451, 0.7653], ["O", 0.3767, 0.6128, 0.686], ["O", 0.3276, 0.917, 0.4974], ["O", 0.6866, 0.7818, 0.18], ["O", 0.4949, 0.125, 0.5028], ["O", 0.1382, 0.2612, 0.2394], ["Zr", 0.4622, 0.3159, 0.3976], ["Sr", 0.3329, 0.683, 0.9261], ["O", 0.5107, 0.3564, 0.5736], ["O", 0.1722, 0.5543, 0.0314], ["O", 0.1857, 0.8082, 0.0617], ["Sr", 0.7272, 0.361, 0.5117], ["O", 0.0519, 0.1844, 0.7824], ["O", 0.5199, 0.3238, 0.8225], ["Zr", 0.0019, 0.1901, 0.5927], ["O", 0.9834, 0.677, 0.1845], ["Sr", 0.9406, 0.5823, 0.3793], ["Zr", 0.9825, 0.2723, 0.9343], ["O", 0.1632, 0.0331, 0.3381], ["Zr", 0.3021, 0.1715, 0.2163], ["O", 0.4648, 0.4528, 0.2832], ["O", 0.7176, 0.9689, 0.4432], ["O", 0.1766, 0.993, 0.8831], ["O", 0.0262, 0.1414, 0.0446], ["Zr", 0.52, 0.1999, 0.6787], ["O", 0.4687, 0.2071, 0.2384], ["N", 0.5219, 0.9682, 0.2593], ["Zr", 0.1509, 0.6771, 0.1755], ["O", 0.1508, 0.3251, 0.9314], ["Zr", 0.1616, 0.3946, 0.1031], ["O", 0.7014, 0.4326, 0.0692], ["O", 0.9298, 0.427, 0.8499], ["O", 0.0205, 0.276, 0.4302], ["O", 0.7618, 0.6948, 0.4387], ["O", 0.3552, 0.6435, 0.1541], ["Zr", 0.7433, 0.1095, 0.8122], ["Zr", 0.0295, 0.7106, 0.6251], ["Zr", 0.1554, 0.8855, 0.4409], ["Sr", 0.3557, 0.8606, 0.2009], ["O", 0.0125, 0.819, 0.7683], ["Sr", 0.73, 0.3964, 0.8397], ["O", 0.0894, 0.5339, 0.5172], ["O", 0.3114, 0.31, 0.0989], ["N", 0.8169, 0.2066, 0.9449], ["O", 0.7734, 0.8294, 0.6875], ["Zr", 0.6135, 0.0842, 0.342], ["Zr", 0.2191, 0.2783, 0.7621], ["O", 0.6345, 0.2616, 0.3586], ["Zr", 0.4879, 0.4766, 0.7372], ["N", 0.3422, 0.1575, 0.7062]]}, "notes_on_the_results": {"known_limit": "Against 12 measured cases on GaN and SiC, ten of this method's conduction edges were within about 0.8 eV, as often high as low. MgO's was about 3 eV too low, and that of an oxide of Al and Ti 1.5 eV too high. So a change in the barrier for electrons between insulators was no better than predicting none. "}, "run_times": ["r²SCAN and HSE06 on the channel's crystal in our DFT code (4 atoms): 11 s on 16 vCPUs (Intel Xeon).", "melt, quench and vibrations of the glass with PET-MAD, 6 runs (102 atoms): 1,899 to 3,246 s each on 4 vCPUs (AMD EPYC).", "r²SCAN relaxation of the glass in our DFT code, 6 runs (102 atoms): 180 to 456 s each on 16 vCPUs (AMD EPYC, Intel Xeon).", "levels of the glass in our DFT code, once with HSE06 and twice with dielectric-dependent PBE0, 6 runs (102 atoms): 220 to 467 s each on 16 vCPUs (AMD EPYC, Intel Xeon).", "melt and quench of the insulator on the channel with PET-MAD, 10 runs (278 atoms): 698 to 2,138 s each on 16 vCPUs (AMD EPYC, Intel Xeon).", "r²SCAN relaxation of the stack in our DFT code, 10 runs (368 atoms): 412 to 1,129 s each on 16 vCPUs (AMD EPYC, Intel Xeon)."]}